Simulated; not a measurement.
{"formula": "Fe3PdP8", "space_group": "P2/m", "property": "relaxed structure and formation energy", "method": {"name": "r²SCAN", "program": "dft", "known_error": "On magnetic metals in our tests, it missed measured formation enthalpies by 0.08 eV per atom and volumes by 2% on average. Its competing phases and elements may have used any of our builds. Put on one zero, their energies agreed within 0.13 meV per atom in nine of ten, but about one magnetic run in fifty ended in another state."}, "notes": ["A learned potential took the relaxation's first steps, and DFT finished it. No distortion of lower symmetry was looked for, except any that an order of spins or orbitals brings, so the crystal may be unstable against one.", "The hull is built from a list of measured and predicted phases of these elements, in the same method. Most of those were relaxed by a learned potential and then loosely by DFT, which in a few left the potential's cell as it was.", "In our tests the cohesive energies of 22 transition metals missed by 0.4 eV per atom on average, and a compound carries its elements' errors in proportion.", "The states at the Fermi level are averaged over about 0.1 eV.", "A label such as Fe1 counts that element's sites, in the structure's order.", "Our list of phases has no other structure of this formula, so none was compared.", "r²SCAN puts the magnetic metals Cr, Fe and Co too low in energy beside many of their compounds, so one that has been made can seem unstable, most of all where that element is among its competing phases. In our tests, the formation energies of CoSb, Co₂P, Zr₂Co, HfCo₂, FeGe, FeSi and Cr₃Si lay about 0.1 to 0.2 eV per atom above measured ones, but those of Pt's alloys with Cr or Fe (CrPt₃, FePt, FePt₃ and Fe₃Pt) lay about as far below.", "r²SCAN can give a metal moments that are too large, or that the real one lacks, and can choose the wrong order."], "caution": "Some of these results are doubtful; see the notes after them.", "structure": {"cell": {"a": 4.957, "b": 2.85, "c": 11.401, "beta": 90.21}, "sites": [["Fe", "1a", 0, 0, 0], ["Fe", "2n", 0.4946, 0.5, 0.7533], ["Pd", "1c", 0, 0, 0.5], ["P", "2m", 0.1733, 0, 0.6981], ["P", "2m", 0.1808, 0, 0.1814], ["P", "2n", 0.3254, 0.5, 0.9363], ["P", "2n", 0.3519, 0.5, 0.4279]], "relaxed_in": "r²SCAN", "before_relaxation": {"source": "a guess, made by putting other elements into a structure that a learned potential had relaxed, and scaling its cell", "space_group": "P2/m", "cell": {"a": 5.04, "b": 2.836, "c": 11.45, "beta": 90.26}, "sites": [["Fe", "1a", 0, 0, 0], ["Fe", "2n", 0.4961, 0.5, 0.7529], ["Pd", "1c", 0, 0, 0.5], ["P", "2m", 0.1786, 0, 0.6953], ["P", "2m", 0.1914, 0, 0.1747], ["P", "2n", 0.3153, 0.5, 0.9328], ["P", "2n", 0.341, 0.5, 0.4249]]}}, "values": {"formation_energy_eV_per_atom": -0.389, "energy_above_hull_meV_per_atom": 60, "cohesive_energy_eV_per_atom": 4.15, "band_gap_eV": 0.0, "states_at_fermi_level_per_eV_per_atom": 0.12, "unenhanced_sommerfeld_coefficient_mJ_per_K2_per_mol_of_atoms": 0.28, "density_g_per_cm3": 5.38, "volume_Å3_per_atom": 13.42, "magnetic_order": "ferromagnetic", "kind_of_order_is_decided_in_this_method": false, "net_moment_μB_per_formula_unit": 0.99, "dimensions_of_bonding": 3, "is_polar": false, "nearest_neighbours_Å": {"Fe–P": 2.2, "P–P": 2.2, "Pd–P": 2.4}, "neighbours": {"Fe1 and Fe2": "6 P at 2.20 to 2.27 Å and 2 Fe at 2.85 Å [FeP₆ octahedron, angles 78 to 102°]", "Pd": "6 P (4 at 2.40 and 2 at 2.41 Å) and 2 Pd at 2.85 Å [PdP₆ octahedron, angles 73 to 107°]", "P1": "2 Fe at 2.23 Å, 1 P at 2.23 Å and 1 Pd at 2.41 Å", "P2 and P3": "1 P at 2.23 to 2.26 Å and 3 Fe at 2.25 to 2.27 Å", "P4": "1 P at 2.20 Å, 1 Fe at 2.20 Å and 2 Pd at 2.40 Å"}, "lowest_mixture_of_other_formulas": [{"formula": "FeP2", "space_group": "Pnnm", "share_of_atoms": 0.75, "formation_energy_eV_per_atom": -0.433, "structure_is_from": "the Materials Project"}, {"formula": "PdP2", "space_group": "C2/c", "share_of_atoms": 0.25, "formation_energy_eV_per_atom": -0.497, "structure_is_from": "the Materials Project"}], "energy_above_that_mixture_meV_per_atom": 60}, "notes_on_the_results": {"notes": ["Another state ties with parallel spins, which are shown by convention.", "Through its 6 P, Fe1 shares edges with 2 Fe, and corners with 8 Fe (Fe–P–Fe 124 to 125°). Through its 6 P, Fe2 shares edges with 2 Fe, and corners with 4 Fe (Fe–P–Fe 124 to 125°) and 4 Pd. Through its 6 P, Pd shares edges with 2 Pd, and corners with 8 Fe.", "The formation energy is relative to ferromagnetic bcc Fe, fcc Pd (ferromagnetic in r²SCAN, unlike the real metal; the moments lower that metal by about 10 meV per Pd atom) and black P (measured enthalpies usually start from red P or else from white P, which lies higher).", "The magnetic order is undecided, since the lowest states are too close to rank with confidence."]}, "run_times": {"relaxation_and_ground_state": ["The learned potential PET-OMat, first guess at the structure, which DFT may not use (12 atoms): 9 s on 4 vCPUs (AMD EPYC).", "r²SCAN single point, 2 runs (12 atoms): 11 s (192 k-points, light settings) and 17 s (56 k-points, spin-polarised) on 4 vCPUs (AMD EPYC).", "r²SCAN single point, 30 runs (spin-polarised): from 9 s (12 atoms, 192 k-points, light settings) to 47 s (24 atoms, 280 k-points) on 16 vCPUs, summing to 10 min.", "r²SCAN relaxation, 4 runs (12 atoms, spin-polarised): from 18 s (240 k-points, 7 steps) to 32 s (216 k-points, 9 steps) on 16 vCPUs (AMD EPYC), summing to 1.8 min.", "r²SCAN single point with band energies (12 atoms, 504 k-points, bands at 376 k-points, spin-polarised): 31 s on 16 vCPUs (AMD EPYC).", "Together these used 3.4 vCPU-hours."]}}